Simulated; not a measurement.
{"formula": "V5WRh2", "space_group": "Amm2", "property": "Bader charges", "method": {"name": "r²SCAN, with Bader's analysis of the density", "program": "our DFT code", "known_error": "In our tests on over 100 crystals, our DFT code's and VASP's mean charges of an element differed by 0.01 e in the median, and by about 0.3 e at most, in perchlorates, where our DFT code's match a calculation with all the electrons."}, "notes": ["Sites are numbered by element in the order of the structure's list, and are given only where an element's atoms differ by 0.05 e or more.", "A Bader charge is not an oxidation state: in a salt it's usually smaller, and in an alloy it also counts how the atoms share the space.", "Our own script averages the atoms' charges, and gives any maximum of the density on a bond between two like atoms of a non-metal or metalloid to those atoms.", "Electrons between the atoms, as in an electride, count as an atom's unless the density has a maximum there.", "The values leave out spin–orbit coupling."], "caution": "The crystal's structure or ground state is in some doubt; see the notes after the results.", "structure": {"cell": {"a": 4.217, "b": 6.059, "c": 8.537}, "sites": [["V", "2a", 0, 0, 0], ["V", "4d", 0, 0.2438, 0.2506], ["V", "4e", 0.5, 0.2392, 0.0038], ["W", "2b", 0.5, 0, 0.2555], ["Rh", "2a", 0, 0, 0.5099], ["Rh", "2b", 0.5, 0, 0.7474]], "relaxed_in": "r²SCAN", "starting_structure": "a calculated one from the Open Quantum Materials Database"}, "values": {"mean_charges_e": {"V": 0.74, "W": -0.86, "Rh": -1.41}, "charges_of_unlike_sites_e": {"V1": 0.4, "V2": 0.83, "V3": 0.81}, "mean_basin_volumes_Å3": {"V": 10.6, "W": 18.7, "Rh": 18.6}}, "ground_state": {"method": "r²SCAN", "program": "our DFT code", "energy_above_hull_meV_per_atom": 78, "magnetic_order": "ferrimagnetic", "kind_of_order_is_decided_in_this_method": false}, "notes_on_the_results": {"notes": ["The remaining notes are on the crystal's structure and ground state.", "The magnetic order is undecided, since the lowest states are too close to rank with confidence. DFT often gives a metal weak moments that the real one lacks, so this one's may not be real."]}, "run_times": {"this_property": ["Our DFT code, r²SCAN single point with Bader charges (8 atoms, 768 k-points, spin-polarised): 89 s on 16 vCPUs (Intel Xeon)."]}}